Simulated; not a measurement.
{"material": "R-3m MoB₂(10-11) on Fm-3m Co(110)", "family": "joints between two conductors", "design": {"substrate": "Co Fm-3m", "film": "MoB2", "fit": 1}, "method": "One abrupt interface between two stoichiometric slabs in vacuum, at 0 K, with the film strained to the substrate. Each crystal was relaxed beforehand in r²SCAN+rVV10 in VASP. The learned potential PET-MAD ranked its faces and endings, and with D3 chose the arrangement, and but for a ferromagnet set the film's thinning and inner displacements and each slab's far face, which DFT holds as they are. r²SCAN+rVV10 in our DFT code (PAW, 480 eV, dipole correction) relaxed up to 6 Å on each side of the interface, and the same atoms of each slab alone, for up to three pairs of endings. The values are those of the pair with the highest work of separation less what its two cuts cost in the potential.", "check_against_measurements": {"summary": "The works were compared with published values for 30 pairs. The 6 pairs of solid elements, whose values rest on estimated surface energies, were 0.27 J/m² off (root mean square), but the 24 of a metal on a carbide, nitride or boride, mostly measured as liquid drops and then raised by 28% (the median by which the solid metals' calculated surface energies exceed their liquids' measured surface tensions), were 1.3 J/m² too high on average, and their differences hardly beat predicting none (1.15 against 1.26 J/m²). The work functions of 41 faces, nearly all of elements, were 0.31 eV off, and 0.11 eV too low on average. Works between other compounds, and the distance, are unchecked. About a fifth of the library was added after this comparison: most of its magnets, ordered alloys and semimetals, every crystal of over 24 atoms, and those with Pr, Nd or a noble gas.", "properties": {"work of separation": {"bar": "missed, with an error in a change of 1.18 J/m², against a bar of 0.45 and 1.44 for predicting no change", "least_change_taken_as_resolved": "1.45 J/m²"}, "contact potential": {"bar": "missed, with an error in a change of 0.41 eV, against a bar of 0.30 and 0.82 for predicting no change", "least_change_taken_as_resolved": "0.45 eV"}}}, "known_limit": "Where a line on other endings gives only their values, their warnings weren't printed. Such an ending may have a field, charge in its bands, next to no gap or rearranged atoms, as about half of those in a test of junctions did.", "warnings": ["Nothing tests whether the two crystals would react, or whether this interface could be grown. Other faces, endings or oxygen contents can give very different values."], "substrate": {"formula": "Co", "space_group": "Fm-3m", "lattice_lengths_A": [3.502, 3.502, 3.502], "face": "(110)", "cells_in_the_ending": 1, "outer_planes_before_relaxing": "Co, Co at 1.2 Å, Co at 2.5 Å", "bare_work_function_eV": 4.59}, "film": {"formula": "MoB2", "space_group": "R-3m", "lattice_lengths_A": [3.009, 3.009, 20.905], "face": "(10-11)", "cells_in_the_ending": 1, "outer_planes_before_relaxing": "B, MoB at 0.5 Å, MoB at 1.2 Å, B at 1.7 Å", "bare_work_function_eV": 5.11}, "fit": "2 cells of MoB₂(10-11) on 5 of Co(110), with [1-210] along [1-11], in 43.4 Å² and 110 atoms; the film is strained by +5.0% and −2.3% in the plane and −0.5% along its normal", "values": {"work_of_separation_J_per_m2": 4.84, "shortest_distance_across_A": 1.97, "contact_potential_eV": 0.52}, "standard_errors": {"work_of_separation_J_per_m2": 0.06, "contact_potential_eV": 0.02}, "definitions": {"work_of_separation_J_per_m2": "The energy to part the interface into two relaxed slabs, with the film still strained.", "shortest_distance_across_A": "The shortest distance between an atom of the substrate and one of the film.", "contact_potential_eV": "The film's work function less the substrate's, on the bare faces that join.", "standard_errors": "Rough allowances for tied endings, a field in a slab or charge in r²SCAN's bands. They aren't statistical, and leave out the method's own error."}, "search": ["the learned potential PET-MAD, with D3's dispersion, relaxed 30 placings of 3 pairs of endings, and has a work of separation of 5.16 J/m² for this one", "MoB₂ ends, before relaxing and in one cell of its face, in B, MoB at 0.5 Å, MoB at 1.2 Å, B at 1.7 Å", "the potential has no spin, and was given Ni in place of Co", "in the search, ferromagnetic Co kept its bulk's structure throughout"], "other_endings": ["in the same DFT with MoB₂ ending in B, B at 0.9 Å, MoB at 1.4 Å, MoB at 2.1 Å, which ranks 0.00 J/m² behind: contact potential +0.56 eV and work of separation 4.96 J/m²", "in the same DFT with MoB₂ ending in MoB, MoB at 0.8 Å, B at 1.3 Å, B at 2.2 Å, which ranks 0.62 J/m² behind: contact potential −0.24 eV and work of separation 4.31 J/m²", "another pair of endings ties with the first, in this ranking or in the potential's alone, so its values could have come first"], "bonding": "shortest distance across 1.97 Å (B–Co, the film's atom first); contacts within 1.17 times their covalent radii and 0.7 Å of both atoms' shortest: B–Co 25.4 per nm² at 1.97–2.38 Å, Mo–Co 11.5 per nm² at 2.38–3.11 Å", "structure": {"cell_A": [[-4.953, 3.502, 0.0], [-2.476, -7.005, 0.0], [0.0, 0.0, 38.4]], "symbols": "Co Co Co Co Co Co Co Co Co Co Co Co Co Co Co Co Co Co Co Co Co Co Co Co Co Co Co Co Co Co Co Co Co Co Co Co Co Co Co Co Co Co Co Co Co Co Co Co Co Co B B Mo Mo B B B B Mo Mo B B B B Mo Mo B B B B Mo Mo B B B B Mo Mo B B B B Mo Mo B B B B Mo Mo B B B B Mo Mo B B B B Mo Mo B B B B Mo Mo B B", "substrate_atoms": 50, "positions_from_the_learned_potential_A": [[-3.71, -1.75, 7.08], [-4.95, -3.5, 8.32], [-3.71, -1.75, 9.56], [-4.95, -3.5, 10.8], [-3.71, -1.75, 12.03], [-4.95, -3.5, 13.27], [-3.71, -1.75, 14.51], [-4.95, -3.5, 15.75], [-3.71, -1.75, 16.99], [-4.95, -3.5, 18.22], [-3.71, 1.75, 7.08], [-4.95, 0.0, 8.32], [-3.71, 1.75, 9.56], [-4.95, -0.0, 10.8], [-3.71, 1.75, 12.03], [-4.95, 0.0, 13.27], [-3.71, 1.75, 14.51], [-4.95, 0.0, 15.75], [-3.71, 1.75, 16.99], [-4.95, -0.0, 18.22], [-1.24, -1.75, 7.08], [-2.48, -3.5, 8.32], [-1.24, -1.75, 9.56], [-2.48, -3.5, 10.8], [-1.24, -1.75, 12.03], [-2.48, -3.5, 13.27], [-1.24, -1.75, 14.51], [-2.48, -3.5, 15.75], [-1.24, -1.75, 16.99], [-2.48, -3.5, 18.22], [-3.71, -5.25, 7.08], [-2.48, 0.0, 8.32], [-3.71, -5.25, 9.56], [-2.48, -0.0, 10.8], [-3.71, -5.25, 12.03], [-2.48, 0.0, 13.27], [-3.71, -5.25, 14.51], [-2.48, 0.0, 15.75], [-3.71, -5.25, 16.99], [-2.48, -0.0, 18.22], [-6.19, -1.75, 7.08], [-2.48, -7.0, 8.32], [-6.19, -1.75, 9.56], [0.0, 0.0, 10.8], [-6.19, -1.75, 12.03], [-2.48, -7.0, 13.27], [-6.19, -1.75, 14.51], [-0.0, 0.0, 15.75], [-6.19, -1.75, 16.99], [0.0, 0.0, 18.22], [-5.43, 1.87, 31.32], [-6.27, -2.35, 30.68], [-5.01, -0.3, 30.61], [-3.44, 2.28, 30.35], [-4.7, -2.71, 30.2], [-5.53, 1.75, 29.63], [-4.32, 0.82, 28.79], [-5.15, -3.45, 28.46], [-4.0, -1.55, 28.15], [-4.8, 2.95, 27.77], [-6.13, -2.15, 27.52], [-4.48, 0.58, 27.1], [-0.8, -2.1, 26.25], [-6.57, -2.88, 25.86], [-5.42, -0.96, 25.59], [-3.74, 1.78, 25.19], [-5.07, -3.31, 24.92], [-0.94, -2.34, 24.54], [-4.69, 0.24, 23.67], [-5.51, -4.03, 23.29], [-4.37, -2.12, 23.01], [-5.16, 2.38, 22.66], [-6.48, -2.7, 22.36], [-4.83, 0.0, 21.93], [-1.16, -2.67, 21.11], [-6.93, -3.42, 20.72], [-5.76, -1.53, 20.39], [-4.08, 1.28, 20.14], [-5.41, -3.86, 20.03], [-3.73, -1.27, 19.2], [-2.96, 0.12, 31.32], [-3.8, -4.1, 30.68], [-2.54, -2.05, 30.61], [-0.96, 0.53, 30.35], [-2.22, -4.46, 30.2], [-3.05, 0.0, 29.63], [-1.85, -0.93, 28.79], [-2.67, -5.21, 28.46], [-1.52, -3.3, 28.15], [-2.32, 1.2, 27.77], [-3.65, -3.9, 27.52], [-2.0, -1.18, 27.1], [-3.27, -0.35, 26.25], [-4.09, -4.63, 25.86], [-2.95, -2.71, 25.59], [-1.27, 0.03, 25.19], [-2.59, -5.06, 24.92], [-3.42, -0.59, 24.54], [-2.22, -1.51, 23.69], [-3.03, -5.78, 23.3], [-1.88, -3.88, 23.01], [-2.69, 0.61, 22.64], [-4.01, -4.47, 22.37], [-2.38, -1.75, 21.99], [-3.65, -0.95, 21.03], [-4.42, -5.19, 20.72], [-3.3, -3.26, 20.51], [-1.6, -0.53, 20.27], [-2.95, -5.61, 19.81], [-1.25, -2.66, 19.39]], "relaxed_positions_A": [[-3.71, -1.75, 7.08], [-4.95, -3.5, 8.32], [-3.71, -1.75, 9.56], [-4.95, -3.5, 10.8], [-3.71, -1.75, 12.03], [-4.94, -3.51, 13.27], [-3.7, -1.76, 14.53], [-4.89, -3.55, 15.7], [-3.54, -1.76, 16.98], [-4.75, -3.35, 18.16], [-3.71, 1.75, 7.08], [-4.95, 0.0, 8.32], [-3.71, 1.75, 9.56], [-4.95, 0.0, 10.8], [-3.71, 1.75, 12.03], [-4.94, 0.0, 13.27], [-3.69, 1.75, 14.53], [-4.9, 0.04, 15.75], [-3.72, 1.85, 17.07], [-4.96, -0.18, 18.09], [-1.24, -1.75, 7.08], [-2.48, -3.5, 8.32], [-1.24, -1.75, 9.56], [-2.48, -3.5, 10.8], [-1.24, -1.75, 12.03], [-2.47, -3.5, 13.28], [-1.22, -1.77, 14.56], [-2.41, -3.51, 15.78], [-1.17, -1.72, 17.38], [-2.43, -4.03, 18.25], [-3.71, -5.25, 7.08], [-2.48, 0.0, 8.32], [-3.71, -5.25, 9.56], [-2.48, 0.0, 10.8], [-3.71, -5.25, 12.03], [-2.47, -0.01, 13.27], [-3.67, -5.27, 14.5], [-2.45, -0.01, 15.69], [-3.73, -5.31, 16.92], [-2.52, 0.13, 18.05], [-6.19, -1.75, 7.08], [-2.48, -7.0, 8.32], [-6.19, -1.75, 9.56], [0.0, 0.0, 10.8], [-6.19, -1.75, 12.03], [-2.47, -7.02, 13.29], [-6.17, -1.77, 14.49], [0.0, -0.03, 15.79], [-6.08, -1.85, 16.85], [0.23, 0.22, 18.43], [-5.48, 1.9, 31.3], [-6.32, -2.31, 30.66], [-5.05, -0.27, 30.59], [-3.48, 2.32, 30.33], [-4.74, -2.67, 30.19], [-5.57, 1.79, 29.61], [-4.37, 0.86, 28.78], [-5.19, -3.42, 28.45], [-4.04, -1.52, 28.13], [-4.84, 2.98, 27.76], [-6.17, -2.11, 27.5], [-4.52, 0.61, 27.08], [-0.84, -2.07, 26.23], [-6.61, -2.85, 25.84], [-5.47, -0.93, 25.58], [-3.79, 1.82, 25.18], [-5.11, -3.27, 24.91], [-0.98, -2.31, 24.52], [-4.74, 0.27, 23.66], [-5.56, -3.98, 23.28], [-4.42, -2.07, 22.99], [-5.21, 2.42, 22.63], [-6.54, -2.68, 22.34], [-4.87, 0.05, 21.92], [-1.21, -2.65, 21.06], [-7.01, -3.39, 20.7], [-5.81, -1.51, 20.37], [-4.16, 1.26, 20.09], [-5.5, -3.82, 19.94], [-3.73, -1.15, 19.27], [-3.0, 0.15, 31.3], [-3.84, -4.07, 30.66], [-2.58, -2.02, 30.59], [-1.0, 0.57, 30.33], [-2.26, -4.43, 30.19], [-3.09, 0.04, 29.61], [-1.89, -0.9, 28.78], [-2.72, -5.17, 28.45], [-1.57, -3.27, 28.13], [-2.37, 1.23, 27.76], [-3.7, -3.86, 27.5], [-2.04, -1.14, 27.08], [-3.32, -0.31, 26.23], [-4.14, -4.6, 25.84], [-2.99, -2.68, 25.58], [-1.31, 0.06, 25.18], [-2.64, -5.02, 24.91], [-3.46, -0.55, 24.52], [-2.26, -1.49, 23.67], [-3.08, -5.74, 23.28], [-1.91, -3.86, 22.98], [-2.74, 0.66, 22.61], [-4.06, -4.44, 22.35], [-2.41, -1.72, 21.97], [-3.7, -0.92, 21.05], [-4.52, -5.16, 20.72], [-3.35, -3.24, 20.48], [-1.69, -0.52, 20.19], [-3.05, -5.5, 19.81], [-1.33, -2.73, 19.3]], "largest_force_eV_per_A": 0.069}, "run_times": ["structure search with the learned potential PET-MAD and D3 (110 atoms): 217 s on 16 vCPUs (AMD EPYC).", "r²SCAN+rVV10 relaxation of a slab in our DFT code, 9 runs (50 to 110 atoms): 51 to 2,688 s each on 16 vCPUs (AMD EPYC, Intel Xeon).", "r²SCAN+rVV10 single point of a slab in our DFT code, 3 runs (110 atoms): 398 to 649 s each on 60 vCPUs (AMD EPYC).", "r²SCAN+rVV10 single point of a slab in our DFT code, 4 runs (50 to 60 atoms): 39 to 95 s each on 16 vCPUs (AMD EPYC, Intel Xeon)."]}